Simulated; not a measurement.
{"material": "amorphous Ga₀.₇Ta₀.₃O₁.₅₄N₀.₁₇ on SiGe", "family": "amorphous insulators on silicon, germanium and other cubic channels", "design": {"channel": "SiGe", "host": "Ga", "guest": "Ta", "share": 0.3, "nitrogen": 0.1}, "what": "one periodic stack of amorphous Ga₀.₇Ta₀.₃O₁.₅₄N₀.₁₇ and SiGe(001), with two interfaces", "formula": "Ga35Ta15Ge44N10O91Si44", "method": "A stack is periodic, with two abrupt interfaces on SiGe(001), and has no native oxide, interlayer, hydrogen or fixed charge. The insulator has just enough extra anions to take the electrons of the faces' cut bonds. The channel is an unstrained, ordered cell of eight atoms, and not a random alloy. The insulator was melted and quenched between the faces by the learned potential PET-MAD, with every mass set to 25 u, under restraints that keep the channel whole, its back bonds free of anions, the anions apart and the film unpolarised. Then r²SCAN relaxed it for up to about eight steps at one k-point, with the channel's inner planes held, and lined up the two sides by the potentials at their atoms. The insulator's edges are medians over 6 cells of the glass alone, which PET-MAD quenched and r²SCAN relaxed. They are from PBE0 with 1/ε∞ of exact exchange, in one snapshot of PET-MAD's zero-point and 300 K vibrations. The channel's edges are HSE06's at r²SCAN's lattice, with the valence edge raised as spin–orbit coupling raises r²SCAN's. The code is our DFT code, but for the channel's lattice and spin–orbit shift and the glass's ε∞, which are VASP's.", "check_against_measurements": {"summary": "This method failed its check, against internal photoemission from one group on 12 channels and photoemission from seven groups on silicon. Between channels, a change in the insulator's conduction edge over the channel's valence edge was 0.68 eV off (root mean square), where 0.5 was allowed and predicting no change gives 0.70. A change of insulator was 0.69 eV off for electrons, against 0.64, and 0.87 for holes, against 0.92. Without silica, both were about twice as far off as predicting no change. Against internal photoemission, the conduction edges of insulators other than silica lay 0.5 eV too low on silicon, on average, and 0.5 eV too high on germanium. Barriers for holes were 0.7 eV too high on average, and Al₂O₃'s and HfO₂'s on silicon 0.9 to 2.3 eV too high. Nine of the alloy channels weren't compared, SiGe among them. The channel's gap, which the barrier for electrons subtracts, is unchecked, as are the density, the permittivity and the bonds.", "properties": {}}, "caveats": ["The potential feels no long-range field, and it sets where the ions near the interface end up, and so the interface's dipole. Melting eight pairs again in r²SCAN moved their mean barriers by up to 0.7 eV, and the standard errors leave that out.", "A stack has a gap if r²SCAN gives it over 0.3 eV at its one k-point. The others are averaged in, and the mean is unsound if they are the majority.", "By our own rule, a cell is partly crystallised if its cations' strongest Bragg peak is over half a perfect crystal's. Glassy ones have 0.15 to 0.4 of it, and some lie between.", "The hybrid's gaps of these glasses can miss those of real films by about 2 eV either way. Silica's is 9.9 eV against a measured 8.9 (Afanas'ev and Stesmans, 2000)."], "this_stack": {"electron_barrier_ev": 1.296, "hole_barrier_ev": 2.801, "r2scan_gap_at_one_k_point_ev": 0.45}, "mean_of_all_stacks": {"electron_barrier_ev": 0.481, "hole_barrier_ev": 3.615, "percent_with_a_gap": 60.0}, "partly_crystallised": false, "strongest_bragg_peak_of_the_cations": 0.182, "mean_atom_of_the_channel_faces": {"bonds_to_insulator_anions": 1.938, "bonds_to_insulator_cations": 0.0, "bonds_along_the_face": 0.0, "share_with_under_four_bonds": 0.062}, "largest_force_left_ev_angstrom": 0.087, "quench_ps": 15.0, "structure_from_learned_potential": {"lattice_angstrom": [[11.106, 0.0, 0.0], [0.0, 11.106, 0.0], [0.0, 0.0, 33.362]], "sites_fractional": [["Si", 0.0157, 0.0182, 0.4133], ["Ge", 0.2219, 0.2293, 0.4149], ["Si", 0.982, 0.5049, 0.4212], ["Ge", 0.2742, 0.7583, 0.414], ["Si", 0.4685, 0.9803, 0.4141], ["Ge", 0.7912, 0.2744, 0.425], ["Si", 0.5272, 0.5287, 0.417], ["Ge", 0.7375, 0.7488, 0.4197], ["Si", 0.1156, 0.3868, 0.3775], ["Ge", 0.3724, 0.1257, 0.3731], ["Si", 0.1221, 0.8721, 0.3753], ["Ge", 0.3898, 0.624, 0.372], ["Si", 0.6278, 0.3739, 0.3805], ["Ge", 0.8829, 0.1333, 0.374], ["Si", 0.6185, 0.8796, 0.3753], ["Ge", 0.8746, 0.6298, 0.3752], ["Si", 0.0062, 0.2584, 0.333], ["Ge", 0.2448, 0.9983, 0.3325], ["Si", 0.0024, 0.7491, 0.3336], ["Ge", 0.2484, 0.5009, 0.3344], ["Si", 0.5062, 0.2519, 0.3354], ["Ge", 0.7474, 0.0047, 0.3348], ["Si", 0.5072, 0.7536, 0.3317], ["Ge", 0.7468, 0.4981, 0.3347], ["Si", 0.1223, 0.125, 0.2913], ["Ge", 0.3778, 0.375, 0.2913], ["Si", 0.1223, 0.625, 0.2913], ["Ge", 0.3778, 0.875, 0.2913], ["Si", 0.6223, 0.125, 0.2913], ["Ge", 0.8778, 0.375, 0.2913], ["Si", 0.6223, 0.625, 0.2913], ["Ge", 0.8778, 0.875, 0.2913], ["Si", 0.0027, 0.0, 0.2497], ["Ge", 0.2472, 0.25, 0.2497], ["Si", 0.0027, 0.5, 0.2497], ["Ge", 0.2472, 0.75, 0.2497], ["Si", 0.5027, 0.0, 0.2497], ["Ge", 0.7472, 0.25, 0.2497], ["Si", 0.5027, 0.5, 0.2497], ["Ge", 0.7472, 0.75, 0.2497], ["Si", 0.1223, 0.375, 0.2081], ["Ge", 0.3778, 0.125, 0.2081], ["Si", 0.1223, 0.875, 0.2081], ["Ge", 0.3778, 0.625, 0.2081], ["Si", 0.6223, 0.375, 0.2081], ["Ge", 0.8778, 0.125, 0.2081], ["Si", 0.6223, 0.875, 0.2081], ["Ge", 0.8778, 0.625, 0.2081], ["Si", 0.0027, 0.25, 0.1664], ["Ge", 0.2472, 0.0, 0.1664], ["Si", 0.0027, 0.75, 0.1664], ["Ge", 0.2472, 0.5, 0.1664], ["Si", 0.5027, 0.25, 0.1664], ["Ge", 0.7472, 0.0, 0.1664], ["Si", 0.5027, 0.75, 0.1664], ["Ge", 0.7472, 0.5, 0.1664], ["Si", 0.1223, 0.125, 0.1248], ["Ge", 0.3778, 0.375, 0.1248], ["Si", 0.1223, 0.625, 0.1248], ["Ge", 0.3778, 0.875, 0.1248], ["Si", 0.6223, 0.125, 0.1248], ["Ge", 0.8778, 0.375, 0.1248], ["Si", 0.6223, 0.625, 0.1248], ["Ge", 0.8778, 0.875, 0.1248], ["Si", 0.0101, 0.9926, 0.0832], ["Ge", 0.2458, 0.2526, 0.0817], ["Si", 0.0034, 0.5007, 0.0809], ["Ge", 0.2474, 0.7528, 0.0822], ["Si", 0.5017, 0.0002, 0.083], ["Ge", 0.7503, 0.2508, 0.0836], ["Si", 0.5052, 0.4968, 0.0836], ["Ge", 0.7527, 0.7494, 0.0834], ["Si", 0.1181, 0.3716, 0.0371], ["Ge", 0.3822, 0.1304, 0.0417], ["Si", 0.1312, 0.8792, 0.0368], ["Ge", 0.3825, 0.625, 0.0442], ["Si", 0.6276, 0.3766, 0.0414], ["Ge", 0.8899, 0.1254, 0.046], ["Si", 0.6261, 0.8735, 0.0433], ["Ge", 0.8897, 0.6393, 0.0395], ["Si", 0.011, 0.2238, 0.9977], ["Ge", 0.2415, 0.0323, 0.9952], ["Si", 0.0355, 0.735, 0.9938], ["Ge", 0.2428, 0.5188, 0.9999], ["Si", 0.5292, 0.2305, 0.0021], ["Ge", 0.7432, 0.0207, 0.0056], ["Si", 0.5245, 0.7301, 0.005], ["Ge", 0.7367, 0.5298, 0.0024], ["N", 0.7776, 0.6649, 0.5803], ["O", 0.8098, 0.0135, 0.9553], ["O", 0.6365, 0.1351, 0.9914], ["O", 0.9712, 0.5799, 0.8842], ["O", 0.0695, 0.5482, 0.7959], ["Ta", 0.3749, 0.8517, 0.9223], ["Ta", 0.0275, 0.0146, 0.7649], ["O", 0.6574, 0.1484, 0.7368], ["O", 0.8372, 0.4748, 0.528], ["Ga", 0.79, 0.3057, 0.6099], ["O", 0.7271, 0.2027, 0.5714], ["O", 0.4453, 0.6828, 0.8982], ["O", 0.4762, 0.7915, 0.6026], ["Ta", 0.8159, 0.578, 0.9035], ["O", 0.1211, 0.1381, 0.9826], ["O", 0.133, 0.0754, 0.5876], ["Ga", 0.3019, 0.0912, 0.8983], ["O", 0.3661, 0.7985, 0.8097], ["Ta", 0.0421, 0.9334, 0.62], ["O", 0.6519, 0.3187, 0.8123], ["O", 0.9316, 0.95, 0.7255], ["O", 0.5175, 0.5506, 0.8193], ["O", 0.0427, 0.287, 0.8224], ["O", 0.3101, 0.6764, 0.5465], ["N", 0.3133, 0.0007, 0.9472], ["O", 0.8114, 0.8184, 0.7884], ["O", 0.6171, 0.6307, 0.987], ["Ga", 0.6084, 0.0474, 0.8744], ["Ga", 0.3335, 0.396, 0.5868], ["Ga", 0.933, 0.3944, 0.6834], ["Ta", 0.1839, 0.5113, 0.7495], ["O", 0.5102, 0.8817, 0.6793], ["Ga", 0.2189, 0.2725, 0.5098], ["O", 0.7588, 0.4383, 0.8756], ["O", 0.5702, 0.111, 0.6529], ["Ga", 0.1022, 0.596, 0.8488], ["Ga", 0.8452, 0.8122, 0.7348], ["O", 0.1238, 0.6208, 0.9879], ["O", 0.1638, 0.6336, 0.6269], ["O", 0.3862, 0.9099, 0.5308], ["N", 0.8894, 0.083, 0.8002], ["O", 0.9515, 0.6807, 0.7295], ["O", 0.589, 0.3798, 0.5277], ["O", 0.0364, 0.8145, 0.6588], ["O", 0.3715, 0.8805, 0.4283], ["Ga", 0.4422, 0.6673, 0.7902], ["O", 0.4551, 0.8022, 0.9702], ["O", 0.8001, 0.285, 0.6675], ["O", 0.1719, 0.1826, 0.8873], ["Ta", 0.459, 0.7576, 0.5494], ["O", 0.0284, 0.5835, 0.4587], ["O", 0.6146, 0.8241, 0.5318], ["O", 0.2784, 0.1844, 0.6654], ["Ta", 0.0843, 0.2184, 0.619], ["N", 0.7505, 0.9312, 0.8736], ["O", 0.6758, 0.9251, 0.6031], ["O", 0.195, 0.3147, 0.5932], ["Ta", 0.5667, 0.7261, 0.6994], ["O", 0.6267, 0.6285, 0.4288], ["Ga", 0.7383, 0.1225, 0.5197], ["O", 0.7998, 0.5035, 0.9538], ["O", 0.6931, 0.6423, 0.8635], ["O", 0.4532, 0.1438, 0.8822], ["Ga", 0.7971, 0.9475, 0.8201], ["Ga", 0.3003, 0.5968, 0.6558], ["N", 0.6873, 0.4411, 0.6067], ["O", 0.7941, 0.2297, 0.4813], ["Ga", 0.9222, 0.5633, 0.7656], ["N", 0.8966, 0.3921, 0.4405], ["Ga", 0.5479, 0.4623, 0.6422], ["Ga", 0.031, 0.6534, 0.672], ["O", 0.0898, 0.8515, 0.4948], ["O", 0.0084, 0.9569, 0.8965], ["Ta", 0.7603, 0.8372, 0.5607], ["Ga", 0.4346, 0.0506, 0.5025], ["Ga", 0.8629, 0.8996, 0.9167], ["N", 0.0877, 0.1598, 0.7431], ["O", 0.9022, 0.1759, 0.8851], ["O", 0.8376, 0.2934, 0.7614], ["O", 0.994, 0.7869, 0.9504], ["O", 0.7767, 0.7443, 0.9232], ["Ga", 0.998, 0.2818, 0.7696], ["Ga", 0.1769, 0.6991, 0.5777], ["Ta", 0.6688, 0.4836, 0.8281], ["Ga", 0.7747, 0.5804, 0.6317], ["O", 0.1479, 0.8854, 0.7684], ["O", 0.2418, 0.5228, 0.8659], ["Ga", 0.6539, 0.7921, 0.8838], ["Ta", 0.5285, 0.9517, 0.6297], ["O", 0.2446, 0.3617, 0.7386], ["Ga", 0.5683, 0.2482, 0.5604], ["Ga", 0.1213, 0.6921, 0.488], ["O", 0.9169, 0.9647, 0.4438], ["Ga", 0.4299, 0.2143, 0.6488], ["O", 0.5693, 0.1147, 0.5273], ["O", 0.5267, 0.8999, 0.8932], ["O", 0.3922, 0.021, 0.6067], ["O", 0.7828, 0.5342, 0.7912], ["O", 0.3131, 0.5018, 0.9516], ["Ga", 0.4582, 0.4676, 0.5075], ["Ta", 0.3721, 0.5344, 0.9003], ["Ga", 0.9055, 0.6218, 0.5419], ["O", 0.2853, 0.2737, 0.4598], ["Ta", 0.2179, 0.8701, 0.8216], ["O", 0.9112, 0.2616, 0.9648], ["Ga", 0.1862, 0.2374, 0.7066], ["O", 0.1154, 0.1125, 0.4307], ["O", 0.2601, 0.6834, 0.4598], ["O", 0.0594, 0.2986, 0.5142], ["O", 0.5118, 0.0462, 0.4546], ["Ga", 0.6794, 0.5089, 0.5533], ["O", 0.07, 0.6337, 0.5405], ["O", 0.1708, 0.5832, 0.6989], ["O", 0.5568, 0.7066, 0.7539], ["O", 0.1796, 0.8643, 0.5877], ["O", 0.072, 0.3079, 0.6705], ["N", 0.3936, 0.4968, 0.6247], ["O", 0.5329, 0.3258, 0.6766], ["O", 0.4089, 0.6684, 0.6878], ["O", 0.471, 0.2831, 0.9618], ["Ta", 0.0382, 0.1499, 0.855], ["Ga", 0.9348, 0.8933, 0.4922], ["Ta", 0.7307, 0.1838, 0.7858], ["O", 0.2991, 0.1236, 0.5259], ["O", 0.4561, 0.4755, 0.4544], ["O", 0.536, 0.5986, 0.5347], ["O", 0.4921, 0.4187, 0.8899], ["O", 0.0004, 0.4314, 0.737], ["N", 0.9158, 0.539, 0.657], ["Ga", 0.9196, 0.356, 0.496], ["O", 0.4475, 0.2667, 0.596], ["O", 0.2346, 0.7585, 0.9259], ["Ga", 0.6592, 0.2189, 0.6882], ["O", 0.3121, 0.5852, 0.771], ["O", 0.2922, 0.9402, 0.8715], ["Ga", 0.2723, 0.0027, 0.5664], ["O", 0.9132, 0.8927, 0.5887], ["O", 0.3255, 0.3985, 0.5311], ["Ga", 0.5241, 0.2689, 0.9104], ["O", 0.6325, 0.5928, 0.6662], ["O", 0.9475, 0.2831, 0.5978], ["O", 0.6446, 0.0657, 0.8193], ["O", 0.854, 0.7592, 0.5136], ["Ga", 0.0979, 0.8208, 0.9035], ["O", 0.0135, 0.0749, 0.649], ["O", 0.1183, 0.0271, 0.8231], ["O", 0.6665, 0.1825, 0.9069], ["N", 0.1188, 0.7616, 0.8495], ["O", 0.8166, 0.9797, 0.5232], ["Ga", 0.8168, 0.1726, 0.9306], ["O", 0.7276, 0.7868, 0.6982]]}, "structure_after_r2scan": {"lattice_angstrom": [[11.106, 0.0, 0.0], [0.0, 11.106, 0.0], [0.0, 0.0, 33.362]], "sites_fractional": [["Si", 0.0132, 0.0149, 0.4133], ["Ge", 0.2209, 0.2254, 0.415], ["Si", 0.9741, 0.4997, 0.4206], ["Ge", 0.2701, 0.754, 0.4141], ["Si", 0.4705, 0.9718, 0.4136], ["Ge", 0.7849, 0.2679, 0.4241], ["Si", 0.5237, 0.5228, 0.4174], ["Ge", 0.7328, 0.745, 0.4296], ["Si", 0.1142, 0.3834, 0.377], ["Ge", 0.373, 0.122, 0.3728], ["Si", 0.1189, 0.8676, 0.3754], ["Ge", 0.3864, 0.6202, 0.3721], ["Si", 0.6246, 0.3706, 0.3796], ["Ge", 0.8782, 0.1279, 0.3734], ["Si", 0.625, 0.868, 0.3756], ["Ge", 0.864, 0.6355, 0.3759], ["Si", 0.0024, 0.2554, 0.3336], ["Ge", 0.2427, 0.9951, 0.3331], ["Si", 0.9989, 0.7456, 0.3336], ["Ge", 0.2463, 0.4983, 0.3339], ["Si", 0.5039, 0.2498, 0.3348], ["Ge", 0.7436, 0.9999, 0.3343], ["Si", 0.5049, 0.7517, 0.3325], ["Ge", 0.7466, 0.4969, 0.3353], ["Si", 0.1223, 0.125, 0.2913], ["Ge", 0.3778, 0.375, 0.2913], ["Si", 0.1223, 0.625, 0.2913], ["Ge", 0.3778, 0.875, 0.2913], ["Si", 0.6223, 0.125, 0.2913], ["Ge", 0.8778, 0.375, 0.2913], ["Si", 0.6223, 0.625, 0.2913], ["Ge", 0.8778, 0.875, 0.2913], ["Si", 0.0027, 0.0, 0.2497], ["Ge", 0.2472, 0.25, 0.2497], ["Si", 0.0027, 0.5, 0.2497], ["Ge", 0.2472, 0.75, 0.2497], ["Si", 0.5027, 0.0, 0.2497], ["Ge", 0.7472, 0.25, 0.2497], ["Si", 0.5027, 0.5, 0.2497], ["Ge", 0.7472, 0.75, 0.2497], ["Si", 0.1223, 0.375, 0.2081], ["Ge", 0.3778, 0.125, 0.2081], ["Si", 0.1223, 0.875, 0.2081], ["Ge", 0.3778, 0.625, 0.2081], ["Si", 0.6223, 0.375, 0.2081], ["Ge", 0.8778, 0.125, 0.2081], ["Si", 0.6223, 0.875, 0.2081], ["Ge", 0.8778, 0.625, 0.2081], ["Si", 0.0027, 0.25, 0.1664], ["Ge", 0.2472, 0.0, 0.1664], ["Si", 0.0027, 0.75, 0.1664], ["Ge", 0.2472, 0.5, 0.1664], ["Si", 0.5027, 0.25, 0.1664], ["Ge", 0.7472, 0.0, 0.1664], ["Si", 0.5027, 0.75, 0.1664], ["Ge", 0.7472, 0.5, 0.1664], ["Si", 0.1223, 0.125, 0.1248], ["Ge", 0.3778, 0.375, 0.1248], ["Si", 0.1223, 0.625, 0.1248], ["Ge", 0.3778, 0.875, 0.1248], ["Si", 0.6223, 0.125, 0.1248], ["Ge", 0.8778, 0.375, 0.1248], ["Si", 0.6223, 0.625, 0.1248], ["Ge", 0.8778, 0.875, 0.1248], ["Si", 0.0086, 0.9928, 0.0837], ["Ge", 0.2446, 0.2527, 0.0816], ["Si", 0.001, 0.5018, 0.081], ["Ge", 0.2462, 0.7525, 0.0824], ["Si", 0.4994, 0.001, 0.0831], ["Ge", 0.7493, 0.2509, 0.0841], ["Si", 0.5023, 0.4977, 0.0839], ["Ge", 0.7503, 0.7508, 0.0837], ["Si", 0.113, 0.3696, 0.0372], ["Ge", 0.3784, 0.128, 0.0409], ["Si", 0.1276, 0.8775, 0.037], ["Ge", 0.377, 0.6224, 0.0434], ["Si", 0.6241, 0.3752, 0.042], ["Ge", 0.8862, 0.123, 0.0465], ["Si", 0.6212, 0.8718, 0.0432], ["Ge", 0.8838, 0.6387, 0.0392], ["Si", 0.0072, 0.2197, 0.9981], ["Ge", 0.2372, 0.027, 0.9953], ["Si", 0.0285, 0.7359, 0.9947], ["Ge", 0.2319, 0.5172, 0.0006], ["Si", 0.5282, 0.2286, 0.0027], ["Ge", 0.7402, 0.0172, 0.0066], ["Si", 0.52, 0.7274, 0.0052], ["Ge", 0.7314, 0.5261, 0.0036], ["N", 0.7694, 0.6543, 0.5795], ["O", 0.8059, 0.0073, 0.9562], ["O", 0.637, 0.1344, 0.9922], ["O", 0.9599, 0.5648, 0.8838], ["O", 0.058, 0.5358, 0.7954], ["Ta", 0.3669, 0.8391, 0.9217], ["Ta", 0.0185, 0.0002, 0.765], ["O", 0.6446, 0.1421, 0.7372], ["O", 0.8303, 0.4654, 0.5268], ["Ga", 0.7811, 0.2945, 0.6091], ["O", 0.7188, 0.1931, 0.5703], ["O", 0.4296, 0.6679, 0.8993], ["O", 0.4684, 0.7814, 0.6008], ["Ta", 0.8061, 0.5643, 0.9043], ["O", 0.1168, 0.1332, 0.983], ["O", 0.1217, 0.0614, 0.5857], ["Ga", 0.2948, 0.0776, 0.8975], ["O", 0.3548, 0.7852, 0.8075], ["Ta", 0.0372, 0.919, 0.6199], ["O", 0.6406, 0.307, 0.8123], ["O", 0.9175, 0.9357, 0.727], ["O", 0.5061, 0.5385, 0.819], ["O", 0.0383, 0.2714, 0.8219], ["O", 0.3043, 0.6625, 0.5463], ["N", 0.3052, 0.9895, 0.9469], ["O", 0.7933, 0.8061, 0.7897], ["O", 0.6133, 0.6281, 0.9877], ["Ga", 0.6023, 0.0353, 0.8757], ["Ga", 0.324, 0.3836, 0.5862], ["Ga", 0.9232, 0.381, 0.6824], ["Ta", 0.1716, 0.4979, 0.749], ["O", 0.4971, 0.8706, 0.6778], ["Ga", 0.2124, 0.2623, 0.5099], ["O", 0.7418, 0.4256, 0.8772], ["O", 0.5607, 0.1003, 0.6525], ["Ga", 0.0897, 0.5836, 0.8487], ["Ga", 0.8289, 0.799, 0.7363], ["O", 0.1147, 0.6206, 0.9876], ["O", 0.1521, 0.6164, 0.6256], ["O", 0.3768, 0.8986, 0.5293], ["N", 0.8847, 0.0685, 0.8021], ["O", 0.9343, 0.6668, 0.7295], ["O", 0.5806, 0.3686, 0.5266], ["O", 0.0297, 0.8004, 0.6588], ["O", 0.3704, 0.8743, 0.4267], ["Ga", 0.4313, 0.6531, 0.789], ["O", 0.4491, 0.7952, 0.9697], ["O", 0.7902, 0.2729, 0.6668], ["O", 0.1638, 0.166, 0.8862], ["Ta", 0.4516, 0.7471, 0.5476], ["O", 0.0223, 0.5761, 0.4581], ["O", 0.6077, 0.8147, 0.5314], ["O", 0.2693, 0.1756, 0.6638], ["Ta", 0.0763, 0.2049, 0.6178], ["N", 0.7446, 0.921, 0.8755], ["O", 0.6675, 0.9161, 0.6027], ["O", 0.1865, 0.2989, 0.5905], ["Ta", 0.5543, 0.7149, 0.6982], ["O", 0.6224, 0.6199, 0.4314], ["Ga", 0.7301, 0.1132, 0.5188], ["O", 0.7918, 0.4931, 0.9551], ["O", 0.6823, 0.6298, 0.8644], ["O", 0.4475, 0.13, 0.8826], ["Ga", 0.7885, 0.9368, 0.8214], ["Ga", 0.2873, 0.5833, 0.6555], ["N", 0.6783, 0.4301, 0.6057], ["O", 0.7881, 0.2207, 0.4805], ["Ga", 0.9103, 0.5475, 0.7655], ["N", 0.8899, 0.3855, 0.4392], ["Ga", 0.5379, 0.4515, 0.6409], ["Ga", 0.0177, 0.6409, 0.6726], ["O", 0.0814, 0.8435, 0.4936], ["O", 0.0005, 0.9504, 0.8944], ["Ta", 0.7531, 0.8283, 0.5606], ["Ga", 0.4275, 0.0399, 0.5017], ["Ga", 0.8585, 0.8908, 0.9185], ["N", 0.0773, 0.1449, 0.7418], ["O", 0.8957, 0.1709, 0.8857], ["O", 0.8313, 0.2778, 0.7632], ["O", 0.9869, 0.791, 0.9512], ["O", 0.772, 0.7313, 0.9234], ["Ga", 0.9923, 0.2674, 0.7695], ["Ga", 0.171, 0.6845, 0.5771], ["Ta", 0.657, 0.4728, 0.8289], ["Ga", 0.7643, 0.5692, 0.6306], ["O", 0.1339, 0.8671, 0.768], ["O", 0.2282, 0.5092, 0.8656], ["Ga", 0.6505, 0.7811, 0.8847], ["Ta", 0.5183, 0.9413, 0.6285], ["O", 0.2315, 0.3483, 0.7377], ["Ga", 0.5596, 0.2374, 0.5593], ["Ga", 0.1146, 0.6849, 0.4874], ["O", 0.9139, 0.9678, 0.4447], ["Ga", 0.4219, 0.2043, 0.648], ["O", 0.5615, 0.1027, 0.5271], ["O", 0.5188, 0.8846, 0.8923], ["O", 0.3824, 0.0107, 0.6053], ["O", 0.7724, 0.5196, 0.7921], ["O", 0.2974, 0.4896, 0.952], ["Ga", 0.4505, 0.4575, 0.5066], ["Ta", 0.3568, 0.5195, 0.9007], ["Ga", 0.899, 0.6115, 0.5419], ["O", 0.283, 0.266, 0.4604], ["Ta", 0.2082, 0.8571, 0.8206], ["O", 0.9071, 0.2549, 0.965], ["Ga", 0.175, 0.2234, 0.7054], ["O", 0.114, 0.1094, 0.4294], ["O", 0.2557, 0.6795, 0.46], ["O", 0.0523, 0.2878, 0.5121], ["O", 0.5086, 0.0383, 0.4546], ["Ga", 0.6721, 0.4977, 0.5521], ["O", 0.0635, 0.6242, 0.5395], ["O", 0.1584, 0.5726, 0.6987], ["O", 0.5454, 0.6915, 0.7524], ["O", 0.1736, 0.85, 0.5877], ["O", 0.0627, 0.296, 0.6691], ["N", 0.3816, 0.4827, 0.6249], ["O", 0.5243, 0.3162, 0.6759], ["O", 0.3961, 0.6577, 0.6866], ["O", 0.4694, 0.2776, 0.962], ["Ta", 0.0278, 0.1345, 0.8548], ["Ga", 0.9258, 0.885, 0.4912], ["Ta", 0.7182, 0.1742, 0.7861], ["O", 0.2921, 0.1134, 0.5252], ["O", 0.4477, 0.4676, 0.4535], ["O", 0.5292, 0.5883, 0.5336], ["O", 0.4761, 0.4043, 0.8892], ["O", 0.9893, 0.4173, 0.7362], ["N", 0.9047, 0.5262, 0.6564], ["Ga", 0.9124, 0.3473, 0.4948], ["O", 0.4405, 0.2565, 0.5953], ["O", 0.2241, 0.7493, 0.9262], ["Ga", 0.6487, 0.2079, 0.6877], ["O", 0.3015, 0.5692, 0.7701], ["O", 0.2839, 0.9254, 0.871], ["Ga", 0.2627, 0.9905, 0.565], ["O", 0.9049, 0.882, 0.5897], ["O", 0.3187, 0.3882, 0.5307], ["Ga", 0.5169, 0.2574, 0.9103], ["O", 0.621, 0.5834, 0.6644], ["O", 0.9384, 0.2695, 0.5973], ["O", 0.6405, 0.0521, 0.8201], ["O", 0.851, 0.7513, 0.515], ["Ga", 0.0919, 0.8155, 0.9026], ["O", 0.015, 0.0616, 0.6495], ["O", 0.1143, 0.0146, 0.8215], ["O", 0.6598, 0.1719, 0.9073], ["N", 0.1091, 0.7496, 0.8494], ["O", 0.8083, 0.9702, 0.5231], ["Ga", 0.8107, 0.1667, 0.9312], ["O", 0.7145, 0.7779, 0.6982]]}, "definitions": "The barrier for holes is the channel's valence edge less the insulator's, and that for electrons is the insulator's conduction edge less the channel's. By our own rule, the glass's valence edge passes over one filled level for every 20 anions, which in oxides usually puts it 0.2 to 0.7 eV under the highest, and with nitrogen can put it further. Its conduction edge passes over up to as many empty levels that are spread over fewer than ten atoms.", "run_times": ["r²SCAN and HSE06 on the channel's crystal in our DFT code (8 atoms): 40 s on 16 vCPUs (AMD EPYC).", "melt, quench and vibrations of the glass with PET-MAD, 6 runs (117 atoms): 1,691 to 1,988 s each on 4 vCPUs (AMD EPYC, Intel Xeon).", "r²SCAN relaxation of the glass in our DFT code, 6 runs (117 atoms): 135 to 713 s each on 16 vCPUs (AMD EPYC, Intel Xeon).", "levels of the glass in our DFT code, once with HSE06 and twice with dielectric-dependent PBE0, 6 runs (117 atoms): 462 to 620 s each on 16 vCPUs (AMD EPYC, Intel Xeon).", "melt and quench of the insulator on the channel with PET-MAD, 10 runs (239 atoms): 465 to 1,227 s each on 16 vCPUs (AMD EPYC, Intel Xeon).", "r²SCAN relaxation of the stack in our DFT code, 10 runs (239 atoms): 281 to 598 s each on 16 vCPUs (AMD EPYC, Intel Xeon)."]}